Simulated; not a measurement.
{"formula": "GaAs", "space_group": "F-43m", "property": "point defect", "of": {"defect": "H on As's site"}, "method": {"name": "HSE06 supercell at one k-point, with the atoms relaxed from where r²SCAN left them after a search in PBEsol, and corrected for its size, with r²SCAN's changes of energy in a larger supercell of 128 atoms", "program": "VASP 6.6.1, with our DFT code for the band gap and the permittivities, our DFT code for the step to the valence-band top, and pydefect 0.10.1 for the correction", "known_error": "This sort of defect wasn't checked systematically, but donors' levels deeper than 0.1 eV were 0.3 eV from measured ones on average, and anion vacancies' 0.5 eV; those tests had no larger supercell and no relaxation in the hybrid. This method failed a later check on impurities of many sorts, though it would have passed without the cases in Ge. It missed 11 of 52 measured levels, and we allowed at most a fifth. With each missed one put at a band edge, it was off by 17% of the gap on average, and a guess of mid-gap by 24%. That leaves out 54 more, which it hadn't settled or hadn't been run for. Of the 33 in hosts other than Ge it missed 2, and was off by 9%, against that guess's 24%. Any check of this hybrid's levels against measurement, here or in the notes, used r²SCAN's step from the supercell's highest filled level to the valence-band top. None was repeated with the hybrid's own step, which is used here. That step is calculated in our DFT code, and is taken to be the same in VASP."}, "notes": ["Only the nearest neighbours are listed, so longer bonds may be left out."], "caution": "Some of these results are doubtful; see the notes after them.", "values": {"host_band_gap_eV": 1.35, "stable_charges": [2, 0, -2], "further_charges_may_be_stable": true, "transition_levels": [{"charges": "+2/0", "above_valence_band_eV": 0.54, "below_conduction_band_eV": 0.81}, {"charges": "0/-2", "above_valence_band_eV": 1.08, "below_conduction_band_eV": 0.27}]}, "structure": {"cell": {"a": 5.666}, "sites": [["Ga", "4a", 0, 0, 0], ["As", "4c", 0.25, 0.25, 0.25]], "relaxed_in": "r²SCAN", "starting_structure": "a measured one from the Crystallography Open Database"}, "ground_state": {"method": "r²SCAN", "program": "our DFT code", "energy_above_hull_meV_per_atom": 0, "magnetic_order": "none"}, "notes_on_the_results": {"notes": ["Charges from +2 to −4 were calculated, in a supercell of 54 atoms whose images lie 12.0 Å apart. There, at one mean-value k-point, away from Γ, VASP relaxed 25 defect structures with PBEsol, and then, with r²SCAN, the best at each charge that the defect held. A relaxation stops, often at its first step in the second functional, once it is predicted to gain under 4 meV more in the first or 8 meV in the second, and that gain is counted. One that runs out of steps may have up to 50 meV left. The size correction (after Kumagai and Oba) uses a static permittivity of 13.6.", "VASP then relaxed the perfect cell and seven of the defect's structures in HSE06, on the same lattice. The perfect cell's atoms hardly moved. The valence-band top is the perfect cell's highest level, moved by HSE06's own step from its k-point to the true top, and the gap of 1.4 eV is HSE06's by our DFT code. The step from the perfect cell's highest filled level to the valence-band top is 0.21 eV, by two HSE06 runs in our DFT code on r²SCAN's structures: the perfect supercell at its one k-point, and the crystal's own cell on a k-mesh. Having only one k-point shifts that level, usually downwards through the exact exchange, and counting the step from it cancels that error.", "With r²SCAN, VASP also relaxed the states that are stable or nearly so in a larger supercell, of 128 atoms whose images lie 16.0 Å apart, and corrected them likewise. That changed their energies by −0.07 eV at +2, −0.04 eV at +1, +0.12 eV at 0, +0.19 eV at −1 and −0.02 eV at −2. HSE06 wasn't run in that cell, and its energies at those charges are given the same changes.", "As the Fermi level rises through the gap, the defect's charge goes from +2 to 0, then −2. (+2/0) lies 0.54 eV above the valence-band top and 0.81 eV below the conduction-band bottom. It takes more than one electron at once, but there the charge +1 lies 0.04 eV higher, so near that a negative U isn't shown. (0/−2) lies 1.08 eV above the valence-band top and 0.27 eV below the conduction-band bottom. It takes more than one electron at once (negative U), and there the charge −1 lies 0.18 eV higher.", "Counting from the valence-band top, the study from r²SCAN's energies, in the same gap, has (+2/0) at 0.44 eV; (0/−2) at 0.99 eV.", "At a charge of +2, it has 1 Ga at 1.62 Å, where As had 4 Ga at 2.45 Å (of which 3 Ga are now 3.13 to 3.27 Å away), and lies 0.7 Å off the site. At a charge of 0, it has 2 Ga at 1.56 to 2.58 Å, where As had 4 Ga at 2.45 Å (of which 2 Ga are now 2.75 to 3.17 Å away), and lies 1.0 Å off the site. At a charge of −2, it has 3 Ga at 1.61 to 2.49 Å, where As had 4 Ga at 2.45 Å (of which 1 Ga is now 2.94 Å away), and lies 1.1 Å off the site, and one Ga atom has moved 1.0 Å towards the defect's site.", "The defect's own relaxation in HSE06 gained 0.01 eV at +2, 0.17 eV at +1, 0.01 eV at 0, 0.01 eV at −1, 0.02 eV at −2, 0.01 eV at −3 and 0.00 eV at −4.", "No figures are given for its capture of an electron at a charge of +2, since the runs don't settle how much energy the atoms then give to phonons.", "That near the conduction-band bottom, and at so high a charge, (0/−2) may not lie in the gap at all, given the error of the correction for the cell's size.", "The functionals r²SCAN, HSE06 and DD-RSH-CAM agree that this defect can turn positive (a donor level) or negative (an acceptor level), and that it is stable at a charge of +2, 0 and −2. A level counts here however deep it is, and needn't dope the crystal. Further charges may be stable in HSE06 and DD-RSH-CAM. Of the levels that can be compared, (+2/0) differs most: r²SCAN, HSE06 and DD-RSH-CAM put it 33%, 40% and 41% of the way up their gaps, and differ by 8% of the gap. These results aren't independent: each hybrid starts from r²SCAN's structures and spins and tries no other charge, and r²SCAN takes HSE06's band edges. In this comparison HSE06's valence-band top rests on its own step from the supercell's k-point, and DD-RSH-CAM's on r²SCAN's, which can by itself part their levels.", "The remaining notes are on the crystal's structure and ground state.", "At its size, the gap in r²SCAN is typically 20 to 40% too narrow, by our tests, and can be under half the real one."]}, "run_times": {"this_property": ["Our DFT code, r²SCAN single point (2 atoms, 6×6×6 k-mesh): 3 s on 4 vCPUs (AMD EPYC).", "Our DFT code, HSE06 single point with band energies (2 atoms, 7×7×7 k-mesh, bands at 1 k-point): 8 s on 16 vCPUs (AMD EPYC).", "Our DFT code, r²SCAN single point with band energies (2 atoms, 7×7×7 k-mesh, bands at 4 k-points): 4 s on 4 vCPUs (AMD EPYC).", "Our DFT code, r²SCAN DFPT Γ-point phonons, permittivity and Born charges with their ground state (2 atoms, 8×8×8 k-mesh, further k-points of its own for the field's response): 16 s on 4 vCPUs (Intel Xeon).", "pydefect, finite-size charge corrections, 39 runs: 1 to 4 s each on 4 vCPUs, summing to 86 s.", "Our DFT code, HSE06 single point of the perfect supercell for the step to the valence-band top (54 atoms, 1 k-point): 38 s on 16 vCPUs (Intel Xeon).", "Our DFT code, HSE06 single point with band edges for the step to the valence-band top (2 atoms, 576 k-points): 17 s on 16 vCPUs (Intel Xeon).", "Its runs, timed or not, include those on the perfect crystal, and the semilocal search for the defect's structures."]}}